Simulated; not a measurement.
{"formula": "Sr4AlNbO8", "space_group": "P2_1/c", "property": "point defect", "of": {"defect": "interstitial H"}, "method": {"name": "HSE06 supercell at one k-point, with the atoms held where r²SCAN left them after a search in PBEsol, and corrected for its size", "program": "VASP 6.6.1, with our DFT code for the band gap and the permittivities, and pydefect 0.10.1 for the correction", "known_error": "Hydrogen's levels were 0.09 eV from measured ones on average in eight semiconductors, though in wide gaps it came out deep where a shallow state is also seen."}, "notes": ["Charges from +1 to −1 were calculated, in a supercell of 112 atoms whose images lie 9.2 Å apart. There, at one mean-value k-point, away from Γ, VASP relaxed eleven defect structures with PBEsol, and then, with r²SCAN, the best at each charge that the defect held. A relaxation stops, often at its first step in the second functional, once it is predicted to gain under 4 meV more in the first or 8 meV in the second, and that gain is counted. One that runs out of steps may have up to 50 meV left. The size correction (after Kumagai and Oba) uses a static permittivity of 16 to 43 by axis.", "Only its likeliest places were calculated, so a lower one may have been missed. Only the nearest neighbours are listed, so longer bonds may be left out.", "In such a compound of Nb, HSE06's gap may be too wide as well as too narrow, and the levels' depths err with it.", "The remaining notes are on the crystal's structure and ground state.", "In a wide-gap oxide of Ti, V, Nb, Ta, Mo or W, the gap in r²SCAN is typically 0 to 15% below the measured edge of absorption, by our tests."], "structure": {"cell": {"a": 7.175, "b": 5.821, "c": 19.715, "beta": 97.55}, "sites": [["Sr", "4e", 0.0019, 0.2499, 0.3651], ["Sr", "4e", 0.2115, 0.2205, 0.5463], ["Sr", "4e", 0.3611, 0.7162, 0.7906], ["Sr", "4e", 0.4738, 0.7516, 0.0966], ["Al", "4e", 0.2321, 0.7163, 0.4428], ["Nb", "4e", 0.1609, 0.2406, 0.7111], ["O", "4e", 0.0026, 0.5108, 0.7442], ["O", "4e", 0.049, 0.7099, 0.8747], ["O", "4e", 0.1604, 0.699, 0.0219], ["O", "4e", 0.2526, 0.0844, 0.9431], ["O", "4e", 0.2885, 0.0333, 0.1617], ["O", "4e", 0.2964, 0.5097, 0.1786], ["O", "4e", 0.3212, 0.2239, 0.2948], ["O", "4e", 0.439, 0.6589, 0.9216]], "relaxed_in": "r²SCAN", "starting_structure": "a calculated one from the Materials Project"}, "values": {"host_band_gap_eV": 4.61, "stable_charges": [1, -1], "transition_levels": [{"charges": "+1/-1", "above_valence_band_eV": 3.83, "below_conduction_band_eV": 0.77}]}, "ground_state": {"method": "r²SCAN", "program": "our DFT code", "energy_above_hull_meV_per_atom": 5, "magnetic_order": "none"}, "notes_on_the_results": {"notes": ["VASP then ran HSE06 on four of the defect's structures and on the perfect cell, with the atoms held. Those are the states that were stable in r²SCAN or might become so, and the hybrid hasn't tested any other charge. The valence-band top is the perfect cell's highest level, moved by r²SCAN's step from its k-point to the true top, and the gap of 4.6 eV is HSE06's by our DFT code.", "As the Fermi level rises through the gap, the defect's charge goes from +1 to −1. (+1/−1) lies 3.83 eV above the valence-band top and 0.77 eV below the conduction-band bottom. It takes more than one electron at once (negative U), and there the charge 0 lies 0.33 eV higher.", "Counting from the valence-band top, the study from r²SCAN's energies, in the same gap, has (+1/−1) at 3.75 eV.", "At a charge of +1, it has 1 O at 1.03 Å. At a charge of −1, it has 1 Al at 1.80 Å and 3 Sr at 2.29 to 2.43 Å."]}, "run_times": {"this_property": ["Our DFT code, r²SCAN single point (56 atoms, 12 k-points): 9 s on 16 vCPUs (AMD EPYC).", "Our DFT code, HSE06 single point with band energies (56 atoms, 8 k-points, bands at 1 k-point): 3.5 min on 32 vCPUs (Intel Xeon).", "Our DFT code, r²SCAN single point with band energies (56 atoms, 24 k-points, bands at 4 k-points): 17 s on 16 vCPUs (AMD EPYC).", "Our DFT code, r²SCAN DFPT Γ-point phonons, permittivity and Born charges with their ground state (56 atoms, 12 k-points, further k-points of its own for the field's response): 4.1 min on 16 vCPUs (AMD EPYC).", "pydefect, finite-size charge corrections, 16 runs: 2 to 5 s each on 4 vCPUs, summing to 48 s.", "Its runs, timed or not, include those on the perfect crystal, and the semilocal search for the defect's structures."]}}